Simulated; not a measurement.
{"material": "amorphous SiO₂/largely crystalline HfO₂ with an oxide layer of 50% Sc and 50% V", "family": "dipole layers between amorphous silica and largely crystalline hafnia", "design": {"dopant": "Sc", "codopant": "V", "share": 50}, "added_cations_1e14_per_cm2": {"Sc": 3.63, "V": 3.63}, "method": "Learned potentials made this structure. NEP89 quenched the two films, and PET-MAD relaxed them, and then, with every mass set to 25 u, melted the middle of the stack at 5000 K, held it at 3200 K for 4.5 ps, cooled it to 1400 K in 9 ps and then to 100 K, and relaxed it. r²SCAN at 500 eV (PAW, Γ point, dipole correction) then relaxed it for up to 12 steps, towards 0.12 eV/Å. Atoms tagged 0 stayed where the potentials put them, and those tagged 2 moved as one body. The undoped stacks' and crystalline oxides' values were calculated beforehand in the DFT code, with the same PAW files. A threshold shift is the vacuum step of a blank, which is the same stack with a layer of HfO₂, less this stack's.", "check_against_measurements": "This method missed its check: for six elements, differences between mean shifts were 0.32 V off, where 0.25 was allowed and predicting no change gives 0.44. That supports a large change's direction, and not its size. The other quantities are unchecked. Measured with Sc alone, in other stacks: −0.05 V for a whole film of its oxide, with fixed charge taken out (Adachi et al., ECS Transactions 11(4), 157, 2007). No measured shift was compared for V.", "limits": "There is no silicon channel, gate metal or fixed charge, and the layer was put at the interface by hand. The potentials have no explicit long-range electrostatics. PET-MAD's energies favour large dipoles more than r²SCAN's do, so it probably exaggerates differences between layers. The slab's free faces can set its gap. The melt's height is fixed by an assumed volume for each oxide, which the added thickness mostly repeats.", "note": "This is one small glass. Its step scatters from glass to glass by 0.6 to 1.2 V, depending on the layer, so only the mean of many is a prediction. A state's shares are as the DFT code divides it among the atoms, and another division would give other shares.", "zero_of_the_shifts": "The blank only adds HfO₂ to HfO₂, which should shift nothing, yet its vacuum step lies 0.26 ± 0.05 V from that of the stack with no layer, for an unknown cause. So the zero of these shifts is unsure by about that much, and those from the blank were mostly more negative than the measured ones. This layer's mean shift is negative from the blank and positive from the stack with no layer, so the calculation doesn't show which way it moves a threshold.", "threshold_shift_of_all_cells_V": {"mean": -0.174, "standard_error": 0.071, "cells": 126, "mean_from_the_stack_with_no_layer": 0.092}, "r2SCAN": {"vacuum_step_hafnia_less_silica_eV": -2.637, "slab_gap_eV": 1.175, "highest_filled_state_shares": {"O": 0.94, "Si": 0.03, "Hf": 0.0, "Sc": 0.02, "V": 0.0}, "lowest_empty_state_shares": {"O": 0.21, "Si": 0.0, "Hf": 0.03, "Sc": 0.0, "V": 0.76}, "threshold_shift_V": 1.348, "largest_force_left_eV_per_angstrom": 0.109, "dopants": {"Sc": {"effective_coordination_number": 4.56, "oxygen_bond_angstrom": 2.027, "share_of_its_oxygens_on_Si": 0.25, "share_of_its_oxygens_on_Hf": 0.5}, "V": {"effective_coordination_number": 3.9, "oxygen_bond_angstrom": 1.741, "share_of_its_oxygens_on_Si": 0.12, "share_of_its_oxygens_on_Hf": 0.53}}, "Si_O_Si_bridges": 41, "oxygens_on_one_Si": 14, "O_O_bonds": 0}, "structure_from_the_learned_potentials": {"cell_angstrom": [10.5, 10.5, 29.0], "elements": "O O O Si O Si Si Si Si O O O Si O O Si O O Si O Si O O Si O Si O Si O Si O O O O O Si O O Si O Si O O O O O O Si O O O O O O O Si O Si Si Si Si O Si O O O O O Si O O O O Hf O Hf Hf O O O O O O O O O Hf Hf O O O Hf O Hf O O O O Hf O Hf O O O Hf O Hf Hf O O O O Hf Hf Hf O Hf Hf O Hf O O O Hf Hf Hf O O O Hf O Hf O O O O O O O O Hf O O O O O O O Sc V V O Sc O O Sc O O O O O O V O Sc O O V", "tags": "101001111001011111000011000010001111110101010010000100011110101101010100221221221222211121211122222122112111212212211112111122121221112121111222111111111111111111111111", "positions_angstrom": [[3.14, 5.583, 9.573], [8.64, 5.703, 7.429], [2.048, 9.958, 9.304], [5.654, 4.928, 6.62], [6.681, 10.021, 8.729], [6.326, 1.079, 8.969], [9.516, 3.856, 13.499], [4.387, 4.745, 15.482], [1.751, 4.872, 9.149], [6.353, 4.644, 8.066], [8.553, 8.902, 7.311], [0.49, 3.212, 13.188], [1.719, 0.686, 8.41], [7.703, 1.722, 9.537], [6.668, 6.175, 11.317], [8.718, 0.929, 10.537], [2.738, 7.86, 10.586], [9.772, 2.096, 10.919], [2.967, 1.622, 5.841], [2.766, 3.223, 5.53], [8.082, 9.222, 8.808], [2.188, 3.916, 7.899], [7.563, 8.031, 9.832], [0.806, 2.503, 10.676], [8.873, 7.211, 5.282], [7.969, 4.474, 8.276], [9.904, 9.843, 5.27], [2.728, 4.519, 6.484], [8.746, 4.802, 12.401], [0.227, 0.651, 5.811], [0.451, 7.987, 6.652], [4.494, 1.259, 5.348], [6.487, 3.587, 11.449], [9.19, 10.121, 9.636], [8.296, 4.612, 9.836], [3.416, 7.172, 9.309], [1.242, 1.947, 9.263], [5.035, 7.405, 9.461], [8.563, 2.838, 5.888], [1.631, 1.431, 11.653], [8.208, 5.837, 5.859], [5.367, 1.373, 10.246], [2.876, 1.287, 7.435], [5.871, 1.548, 12.982], [8.455, 3.114, 7.502], [5.592, 3.574, 5.754], [3.931, 2.674, 11.802], [9.53, 8.482, 6.098], [0.432, 0.506, 7.427], [6.58, 5.996, 5.811], [1.726, 0.815, 5.149], [0.691, 8.927, 12.693], [4.114, 5.325, 6.745], [0.811, 6.047, 8.438], [7.326, 1.817, 5.473], [6.181, 7.572, 10.617], [3.559, 10.422, 12.191], [3.016, 1.509, 12.455], [4.447, 9.146, 12.937], [1.43, 6.865, 7.186], [5.51, 2.318, 11.578], [1.761, 5.754, 6.035], [7.551, 4.809, 11.275], [1.089, 4.098, 10.435], [8.563, 4.352, 5.203], [3.739, 6.946, 19.055], [5.712, 1.647, 7.587], [3.236, 8.118, 13.338], [5.797, 2.002, 6.016], [8.117, 0.4, 11.925], [2.737, 7.598, 7.816], [9.898, 2.016, 5.507], [8.185, 3.108, 22.038], [9.659, 10.107, 23.422], [1.392, 1.822, 16.39], [9.66, 3.108, 23.422], [1.821, 8.357, 22.319], [6.288, 8.333, 20.074], [0.454, 4.856, 23.79], [2.934, 6.607, 22.034], [4.452, 1.8, 19.404], [5.655, 6.609, 21.84], [8.513, 1.359, 23.851], [3.262, 4.858, 23.848], [8.183, 6.611, 22.038], [1.693, 9.731, 15.064], [1.435, 3.429, 15.054], [4.875, 1.618, 14.848], [0.454, 8.358, 23.793], [1.521, 9.926, 17.968], [5.654, 10.108, 21.841], [2.707, 1.205, 18.126], [1.472, 7.033, 18.028], [5.546, 6.494, 19.738], [0.408, 3.107, 21.834], [5.703, 1.357, 23.797], [2.937, 3.108, 22.034], [8.514, 8.36, 23.851], [4.408, 3.106, 23.424], [1.278, 4.74, 16.731], [7.072, 1.359, 22.326], [3.261, 1.358, 23.848], [0.757, 7.238, 14.911], [9.529, 0.103, 17.887], [7.073, 4.858, 22.324], [5.31, 3.457, 15.188], [5.556, 10.215, 19.754], [0.152, 10.047, 19.672], [0.405, 10.106, 21.835], [3.742, 9.818, 19.071], [0.406, 6.608, 21.836], [8.515, 4.86, 23.85], [7.926, 0.911, 13.859], [7.07, 8.359, 22.328], [1.824, 4.856, 22.319], [1.575, 1.211, 20.066], [0.113, 6.787, 19.728], [2.57, 5.09, 18.284], [6.876, 4.94, 20.25], [4.405, 10.107, 23.425], [9.458, 6.212, 18.036], [4.466, 4.438, 19.649], [1.562, 5.014, 20.121], [8.217, 4.764, 18.676], [1.822, 1.358, 22.318], [9.659, 6.608, 23.422], [9.517, 8.414, 19.84], [5.703, 4.857, 23.795], [6.58, 6.106, 17.988], [4.406, 6.606, 23.425], [5.658, 3.107, 21.84], [8.15, 1.366, 18.592], [9.281, 3.086, 18.185], [3.011, 4.569, 14.655], [3.261, 8.358, 23.846], [1.566, 8.397, 20.178], [0.454, 1.358, 23.79], [6.827, 1.336, 20.258], [10.078, 4.53, 14.903], [9.522, 1.361, 20.074], [0.309, 3.071, 19.74], [2.933, 10.108, 22.035], [8.182, 10.109, 22.038], [5.702, 8.358, 23.8], [3.657, 8.463, 16.915], [6.636, 0.81, 15.48], [8.113, 5.942, 15.772], [6.788, 8.221, 16.172], [10.337, 6.048, 16.199], [5.501, 3.095, 19.794], [1.587, 8.434, 14.031], [6.599, 10.456, 18.094], [0.26, 0.148, 16.203], [2.058, 3.097, 18.57], [4.075, 4.807, 17.059], [1.908, 9.438, 11.133], [9.569, 4.803, 20.114], [5.332, 6.068, 15.206], [2.93, 1.809, 14.041], [8.414, 2.758, 13.902], [9.41, 0.186, 14.846], [6.674, 3.119, 18.479], [2.761, 8.372, 18.279], [4.13, 0.91, 16.651], [5.572, 9.803, 16.383], [4.99, 9.794, 14.309], [5.525, 8.518, 11.854], [6.677, 6.569, 16.242]]}, "structure_after_r2SCAN": {"cell_angstrom": [10.5, 10.5, 29.0], "elements": "O O O Si O Si Si Si Si O O O Si O O Si O O Si O Si O O Si O Si O Si O Si O O O O O Si O O Si O Si O O O O O O Si O O O O O O O Si O Si Si Si Si O Si O O O O O Si O O O O Hf O Hf Hf O O O O O O O O O Hf Hf O O O Hf O Hf O O O O Hf O Hf O O O Hf O Hf Hf O O O O Hf Hf Hf O Hf Hf O Hf O O O Hf Hf Hf O O O Hf O Hf O O O O O O O O Hf O O O O O O O Sc V V O Sc O O Sc O O O O O O V O Sc O O V", "tags": "101001111001011111000011000010001111110101010010000100011110101101010100221221221222211121211122222122112111212212211112111122121221112121111222111111111111111111111111", "positions_angstrom": [[3.117, 5.594, 9.592], [8.64, 5.703, 7.429], [2.084, 9.891, 9.19], [5.654, 4.928, 6.62], [6.681, 10.021, 8.729], [6.325, 1.074, 8.945], [9.514, 3.736, 13.322], [4.405, 4.847, 15.271], [1.743, 4.866, 9.143], [6.353, 4.644, 8.066], [8.553, 8.902, 7.311], [0.534, 3.254, 12.91], [1.719, 0.686, 8.41], [7.693, 1.737, 9.511], [6.659, 6.179, 11.293], [8.703, 0.914, 10.478], [2.837, 7.892, 10.59], [9.748, 2.055, 10.938], [2.967, 1.622, 5.841], [2.766, 3.223, 5.53], [8.082, 9.222, 8.808], [2.188, 3.916, 7.899], [7.593, 8.013, 9.806], [0.792, 2.495, 10.755], [8.873, 7.211, 5.282], [7.969, 4.474, 8.276], [9.904, 9.843, 5.27], [2.728, 4.519, 6.484], [8.658, 4.737, 12.378], [0.227, 0.651, 5.811], [0.451, 7.987, 6.652], [4.494, 1.259, 5.348], [6.397, 3.618, 11.353], [9.214, 10.123, 9.596], [8.308, 4.603, 9.83], [3.436, 7.169, 9.287], [1.263, 1.885, 9.356], [5.065, 7.366, 9.387], [8.563, 2.838, 5.888], [1.591, 1.321, 11.691], [8.208, 5.837, 5.859], [5.344, 1.349, 10.203], [2.876, 1.287, 7.435], [5.844, 1.598, 12.9], [8.455, 3.114, 7.502], [5.592, 3.574, 5.754], [3.861, 2.644, 11.699], [9.53, 8.482, 6.098], [0.432, 0.506, 7.427], [6.58, 5.996, 5.811], [1.726, 0.815, 5.149], [0.738, 8.788, 12.56], [4.114, 5.325, 6.745], [0.811, 6.047, 8.438], [7.326, 1.817, 5.473], [6.197, 7.554, 10.542], [3.578, 10.382, 12.119], [3.024, 1.442, 12.39], [4.487, 9.119, 12.822], [1.43, 6.865, 7.186], [5.452, 2.337, 11.486], [1.761, 5.754, 6.035], [7.501, 4.802, 11.222], [1.071, 4.08, 10.414], [8.563, 4.352, 5.203], [3.674, 6.965, 18.834], [5.712, 1.647, 7.587], [3.322, 8.073, 13.305], [5.797, 2.002, 6.016], [8.022, 0.303, 11.796], [2.737, 7.598, 7.816], [9.898, 2.016, 5.507], [8.072, 3.11, 21.758], [9.546, 10.109, 23.143], [1.335, 1.776, 16.169], [9.548, 3.109, 23.143], [1.709, 8.359, 22.04], [6.224, 8.338, 19.82], [0.342, 4.857, 23.51], [2.822, 6.609, 21.755], [4.358, 1.81, 19.172], [5.543, 6.611, 21.561], [8.401, 1.36, 23.571], [3.15, 4.859, 23.569], [8.07, 6.612, 21.759], [1.668, 9.627, 14.928], [1.475, 3.396, 14.837], [4.951, 1.773, 14.759], [0.341, 8.36, 23.513], [1.434, 9.887, 17.72], [5.542, 10.109, 21.562], [2.622, 1.191, 17.86], [1.416, 7.014, 17.766], [5.497, 6.514, 19.44], [0.295, 3.108, 21.555], [5.59, 1.359, 23.518], [2.824, 3.109, 21.754], [8.401, 8.361, 23.572], [4.296, 3.108, 23.145], [1.294, 4.704, 16.476], [6.959, 1.36, 22.047], [3.149, 1.36, 23.568], [0.844, 7.044, 14.683], [9.453, 0.094, 17.63], [6.961, 4.86, 22.045], [5.424, 3.601, 15.08], [5.465, 10.216, 19.495], [0.045, 10.04, 19.402], [0.293, 10.108, 21.556], [3.662, 9.83, 18.815], [0.293, 6.61, 21.556], [8.402, 4.862, 23.57], [7.867, 0.738, 13.721], [6.957, 8.36, 22.048], [1.711, 4.857, 22.04], [1.459, 1.205, 19.794], [0.028, 6.768, 19.448], [2.525, 5.086, 18.041], [6.79, 4.941, 19.966], [4.293, 10.109, 23.146], [9.415, 6.165, 17.761], [4.388, 4.441, 19.382], [1.46, 5.017, 19.853], [8.143, 4.744, 18.398], [1.71, 1.36, 22.039], [9.546, 6.61, 23.142], [9.434, 8.394, 19.569], [5.59, 4.858, 23.515], [6.568, 6.15, 17.692], [4.294, 6.608, 23.145], [5.545, 3.108, 21.561], [8.06, 1.358, 18.305], [9.212, 3.076, 17.902], [3.058, 4.543, 14.439], [3.148, 8.359, 23.567], [1.483, 8.391, 19.9], [0.341, 1.36, 23.51], [6.729, 1.355, 19.982], [10.05, 4.338, 14.762], [9.41, 1.36, 19.802], [0.22, 3.06, 19.452], [2.821, 10.109, 21.755], [8.07, 10.11, 21.758], [5.589, 8.359, 23.52], [3.588, 8.466, 16.691], [6.639, 0.885, 15.406], [8.116, 5.992, 15.437], [6.83, 8.298, 15.936], [10.296, 5.959, 15.928], [5.415, 3.094, 19.528], [1.638, 8.321, 13.888], [6.542, 10.414, 17.872], [0.203, 0.071, 15.961], [2.02, 3.093, 18.336], [4.056, 4.931, 16.839], [1.906, 9.454, 11.014], [9.468, 4.78, 19.849], [5.305, 6.196, 14.975], [2.981, 1.802, 13.967], [8.54, 2.523, 13.71], [9.335, -0.097, 14.633], [6.576, 3.115, 18.195], [2.666, 8.362, 18.036], [4.109, 0.96, 16.472], [5.504, 9.811, 16.166], [5.117, 9.8, 14.144], [5.568, 8.526, 11.756], [6.706, 6.65, 15.955]]}, "run_times": ["melt and quench of 2 cells with the learned potential PET-MAD, 64 runs (168 atoms): 1,994 to 5,073 s each on 4 vCPUs (AMD EPYC, Intel Xeon).", "r²SCAN relaxation, 128 runs (168 atoms): 128 to 999 s each on 16 vCPUs (AMD EPYC, Intel Xeon).", "HSE06 single point, 4 runs (168 atoms): 721 to 1,553 s each on 16 vCPUs (AMD EPYC, Intel Xeon)."]}